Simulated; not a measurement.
{"formula": "Hf2CoPt9", "space_group": "P4/mmm", "property": "electric field gradients and quadrupole couplings", "method": {"name": "r²SCAN", "program": "dft", "known_error": "These runs use the DFT code's usual PAW data, as the ground state did."}, "notes": ["The gradients are for atoms at rest. Vzz is the tensor's principal value of largest size. A coupling is the size of eQVzz/h, for the isotope's tabulated quadrupole moment Q (Stone, IAEA, INDC(NDS)-0833, 2021). A site's number counts its element's sites in the structure's order.", "Spin–orbit coupling is left out, which can move the gradients at and beside Hf and Pt. In our tests it moved some heavy elements' by next to nothing, and Bi's in Bi₂Se₃ by over half.", "The remaining notes are on the crystal's structure and ground state.", "r²SCAN puts the magnetic metals Cr, Fe and Co too low in energy beside many of their compounds, so one that has been made can seem unstable, most of all where that element is among its competing phases.", "r²SCAN can give a metal moments that are too large, or that the real one lacks, and can choose the wrong order."], "caution": "Some of these results are doubtful; see the notes after them.", "values": {"sites": {"Hf": {"Vzz_1e21_V_per_m2": 1.93, "asymmetry": 0.46, "isotope": "177Hf", "quadrupole_coupling_size_MHz": 158, "highest_NQR_line_MHz": 33.0}, "Co": {"Vzz_1e21_V_per_m2": -2.97, "asymmetry": 0.52, "isotope": "59Co", "quadrupole_coupling_size_MHz": 30.1, "highest_NQR_line_MHz": 6.27}, "Pt1": {"Vzz_1e21_V_per_m2": -0.66, "asymmetry": 0.8, "Vzz_axis": "at right angles to c"}, "Pt2": {"Vzz_1e21_V_per_m2": -6.34, "asymmetry": 0.12, "Vzz_axis": "at right angles to c"}, "Pt3": {"Vzz_1e21_V_per_m2": -9.58, "asymmetry": 0.13, "Vzz_axis": "along c"}, "Pt4": {"Vzz_1e21_V_per_m2": -4.98, "asymmetry": 0.05, "Vzz_axis": "at right angles to c"}}}, "structure": {"cell": {"a": 3.972, "c": 11.854}, "sites": [["Hf", "2g", 0, 0, 0.3264], ["Co", "1a", 0, 0, 0], ["Pt", "1c", 0.5, 0.5, 0], ["Pt", "2e", 0, 0.5, 0.5], ["Pt", "2h", 0.5, 0.5, 0.3314], ["Pt", "4i", 0, 0.5, 0.1618]], "relaxed_in": "r²SCAN", "starting_structure": "a calculated one from the Alexandria database"}, "ground_state": {"method": "r²SCAN", "program": "dft", "energy_above_hull_meV_per_atom": 3, "magnetic_order": "antiferromagnetic"}, "notes_on_the_results": {"notes": ["At Pt1, a coarser mesh of k-points changes the gradient by 9%.", "By Löwdin's projections in the DFT code, Pt2's d orbitals hold 8.97 electrons, and dxy + dx²−y² − (dxz + dyz)/2 − dz² is +0.02, with z along the axis of Vzz; Pt3's d orbitals hold 8.96 electrons, and dxy + dx²−y² − (dxz + dyz)/2 − dz² is 0.00, with z along the axis of Vzz; Pt4's d orbitals hold 8.98 electrons, and dxy + dx²−y² − (dxz + dyz)/2 − dz² is +0.05, with z along the axis of Vzz. These counts move charge from anions to cations, so they compare only between sites with like neighbours, and to about 0.03 electron. A positive imbalance makes Vzz more positive, but uneven p orbitals, which aren't counted, often outweigh it.", "The gradient at Pt1, Pt2, Pt3 and Pt4 is what is left of large parts that cancel.", "At Hf and Co, a coarser mesh of k-points may change the gradient by up to a quarter, or by 0.04 × 10²¹ V/m² where it is small.", "We haven't compared a gradient at Pt1, Pt2, Pt3 and Pt4 with measurement, so the known error doesn't cover it.", "The gradients are those of the magnetic state, whose order, uneven filling of the orbitals or slight distortion can give a site a gradient or an asymmetry that the structure's symmetry forbids. Where it makes a site's atoms differ, the largest is given. Vzz runs from −4.98 to −4.44 at Pt4. An NQR line leaves out the hyperfine field of that order, which would split it.", "The remaining notes are on the crystal's structure and ground state.", "In its magnetic order, a distortion shifts atoms by up to 0.02 Å, which is averaged out in the structure that is given."]}, "run_times": {"this_property": ["r²SCAN single point with electric field gradients (24 atoms, 480 k-points, spin-polarised): 4.9 min on 16 vCPUs (Intel Xeon).", "r²SCAN single point with electric field gradients on a coarser k-mesh as a check (24 atoms, 270 k-points, spin-polarised): 2.3 min on 16 vCPUs (Intel Xeon).", "r²SCAN single point (24 atoms, 270 k-points, spin-polarised): 2.3 min on 16 vCPUs (AMD EPYC).", "Together these used 2.5 vCPU-hours."]}}